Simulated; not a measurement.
{"formula": "Er2S3", "space_group": "P2_1/m", "property": "the gap in a hybrid made for molecules, with unscreened exchange at long range", "method": {"name": "a long-range corrected hybrid, starting from the crystal as relaxed in r²SCAN", "program": "dft", "settings": {"hybrid": "CAM-B3LYP"}, "run_in": "CAM-B3LYP", "as_run": ["The DFT code calculated the crystal as relaxed in r²SCAN, with no atom moved, in CAM-B3LYP, which has 19% exact exchange at short range and 65% at long range, with parameters fitted to molecules."], "in_general": "CAM-B3LYP (Yanai et al., 2004) and LC-ωPBE (Vydrov and Scuseria, 2006) lack a crystal's screening. Spin–orbit coupling and zero-point motion are left out. Allowing for those, in our tests CAM-B3LYP's gaps were 1 to 3 eV too wide in semiconductors and main-group oxides, and LC-ωPBE's 4 to 5, reaching 5 and 7 with partly filled d shells. CAM-B3LYP was within about 1 eV in alkali halides and alkaline-earth fluorides. The DFT code gives the levels and the moments. Our own scripts find the band edges, taking levels between the k-mesh's points from a like hybrid of shorter range.", "caveats": ["The 4f electrons of Er are held in the core, so these bands lack their levels, some of which may really lie inside a gap.", "Our PAW files hold the 4f electrons of Er in the core, as those of a trivalent ion, so its 4f moments and levels are left out unless a method treats that shell by name."]}, "notes": ["The DFT code calculated the crystal as relaxed in r²SCAN, with no atom moved, in CAM-B3LYP, which has 19% exact exchange at short range and 65% at long range, with parameters fitted to molecules.", "The 4f electrons of Er are held in the core, so these bands lack their levels, some of which may really lie inside a gap."], "structure": {"cell": {"a": 10.077, "b": 3.975, "c": 17.489, "beta": 98.64}, "sites": [["Er", "2e", 0.0131, 0.25, 0.1006], ["Er", "2e", 0.3112, 0.25, 0.4797], ["Er", "2e", 0.3124, 0.25, 0.7793], ["Er", "2e", 0.3758, 0.25, 0.0701], ["Er", "2e", 0.6699, 0.25, 0.7183], ["Er", "2e", 0.9515, 0.25, 0.3852], ["S", "2e", 0.1328, 0.25, 0.969], ["S", "2e", 0.1815, 0.25, 0.3187], ["S", "2e", 0.2309, 0.25, 0.6273], ["S", "2e", 0.4477, 0.25, 0.9247], ["S", "2e", 0.4928, 0.25, 0.2322], ["S", "2e", 0.5485, 0.25, 0.5759], ["S", "2e", 0.7898, 0.25, 0.8681], ["S", "2e", 0.8624, 0.25, 0.2174], ["S", "2e", 0.8844, 0.25, 0.5323]], "relaxed_in": "r²SCAN", "starting_structure": "a measured one from the Crystallography Open Database"}, "values": {"band_gap_by_CAM-B3LYP_in_eV": 5.1}, "notes_on_the_results": {"notes": ["Band gap (CAM-B3LYP): 5.10 eV, direct, at Γ. r²SCAN's own gap is 1.81 eV, and direct."]}, "run_times": {"this_calculation": ["CAM-B3LYP single point (30 atoms, 18 k-points): 2.5 min on 32 vCPUs (AMD EPYC).", "The DFT code, double-range-separated hybrid single point with band energies (30 atoms, 18 k-points, bands at 3 k-points): 3.9 min on 32 vCPUs (AMD EPYC).", "Together these used 3.4 vCPU-hours."]}}